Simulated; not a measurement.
{"formula": "CaMn(CO3)2", "space_group": "R-3", "property": "band gap", "method": {"name": "HSE06, without phonons or spin–orbit coupling", "program": "dft", "known_error": "We have no test on such salts of divalent manganese, and in our tests on ten ionic halides without moments, to which it gave 4 to 6 eV, HSE06 was 1.1 to 2.6 eV narrower than the measured band gap."}, "notes": ["Whether the gap is direct is judged in the zone of the magnetic cell, which is twice as large as the crystal's primitive cell and folds its bands.", "Excitations within a partly filled d shell can absorb light far below this gap.", "The remaining notes are on the crystal's structure and ground state.", "r²SCAN+U can choose the wrong magnetic order, or give one to a crystal that really has none."], "structure": {"cell": {"a": 4.89, "c": 16.292}, "sites": [["Ca", "3a", 0, 0, 0], ["Mn", "3b", 0, 0, 0.5], ["C", "6c", 0, 0, 0.2454], ["O", "18f", 0.0194, 0.2722, 0.2462]], "relaxed_in": "r²SCAN+U (U = 1.7 eV on Mn)", "starting_structure": "a calculated one from the Open Quantum Materials Database"}, "values": {"band_gap_eV": 5.58, "gap_type": "indirect", "least_direct_gap_eV": 5.63, "sizes_of_the_largest_moments_within_atomic_spheres_μB": {"Mn": 4.31}}, "ground_state": {"method": "r²SCAN+U", "program": "dft", "energy_above_hull_meV_per_atom": 0, "band_gap_eV": 4.46, "magnetic_order": "antiferromagnetic"}, "run_times": {"this_property": ["HSE06 single point with band energies (20 atoms, 24 k-points, bands at 4 k-points, spin-polarised): 1.8 min on 16 vCPUs (AMD EPYC)."]}}